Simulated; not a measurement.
{"formula": "LaAsO4", "space_group": "I4_1/a", "property": "point defect", "of": {"defect": "interstitial H"}, "method": {"name": "DD-RSH-CAM supercell at one k-point, with the atoms held where r²SCAN left them after a search in PBEsol, and corrected for its size", "program": "VASP 6.6.1, with our DFT code for the band gap and the permittivities, and pydefect 0.10.1 for the correction"}, "notes": ["Charges from +1 to −1 were calculated, in a supercell of 60 atoms whose images lie 10.1 Å apart. There, at one mean-value k-point, away from Γ, VASP relaxed ten defect structures with PBEsol, and then, with r²SCAN, the best at each charge that the defect held. A relaxation stops, often at its first step in the second functional, once it is predicted to gain under 4 meV more in the first or 8 meV in the second, and that gain is counted. One that runs out of steps may have up to 50 meV left. The size correction (after Kumagai and Oba) uses a static permittivity of 12.6 to 15.5 by axis.", "VASP then ran DD-RSH-CAM on four of the defect's structures and on the perfect cell, with the atoms held. Those are the states that were stable in r²SCAN or might become so, and the hybrid hasn't tested any other charge. The valence-band top is the perfect cell's highest level, moved by r²SCAN's step from its k-point to the true top, and the gap of 8.0 eV is DD-RSH-CAM's by our DFT code. DD-RSH-CAM's share of exact exchange falls from 100% at short range to 27% at long range, which is the inverse of the crystal's electronic permittivity, and is half way between at 0.3 Å.", "Only its likeliest places were calculated, so a lower one may have been missed. Only the nearest neighbours are listed, so longer bonds may be left out.", "In our tests on nine oxides of Zn, Cd or main-group metals, DD-RSH-CAM's gap was always wider than the measured one, by 0.7 eV on average. So this gap may be too wide, and levels may lie nearer one edge or both than is given.", "The remaining notes are on the crystal's structure and ground state.", "A real form can lie above another if it is made at high pressure or temperature. DFT can also misrank two forms, as r²SCAN puts rutile above anatase, and hcp Co above bcc.", "The gap in r²SCAN is typically 20 to 30% too narrow, by our tests."], "caution": "Some of these results are doubtful; see the notes after them.", "values": {"host_band_gap_eV": 8.03, "stable_charges": [1, -1], "transition_levels": [{"charges": "+1/-1", "above_valence_band_eV": 5.64, "below_conduction_band_eV": 2.39}]}, "structure": {"origin_choice": 2, "cell": {"a": 5.189, "c": 11.881}, "sites": [["La", "4a", 0, 0.25, 0.125], ["As", "4b", 0, 0.25, 0.625], ["O", "16f", 0.129, 0.0061, 0.7014]], "relaxed_in": "r²SCAN", "starting_structure": "a calculated one from the Materials Project"}, "ground_state": {"method": "r²SCAN", "program": "our DFT code", "energy_above_hull_meV_per_atom": 8, "magnetic_order": "none"}, "notes_on_the_results": {"notes": ["As the Fermi level rises through the gap, the defect's charge goes from +1 to −1. (+1/−1) lies 5.64 eV above the valence-band top and 2.39 eV below the conduction-band bottom. It takes more than one electron at once (negative U), and there the charge 0 lies 0.60 eV higher.", "Counting from the valence-band top, the study from r²SCAN's energies, in HSE06's gap of 6.3 eV, has (+1/−1) at 4.23 eV. That puts (+1/−1) 2.04 eV below HSE06's conduction-band bottom.", "At a charge of +1, it has 1 O at 1.06 Å. At a charge of −1, it has 1 As at 1.50 Å.", "At a charge of −1, DD-RSH-CAM leaves a force of 1.2 eV/Å, net of any in the perfect cell, on an atom, so that state might gain up to some tenths of an eV by relaxing.", "Much of the conduction-band bottom lies on La, whose 4f levels r²SCAN misplaces, so the defect's levels are less sure than usual. In r²SCAN the lowest state at a charge of −1 came from the proton's own structure, and lies 0.00 eV below the best from the other starting structures. From +1 to that state the H stays bonded to O, and one As–O bond lengthens from 1.68 to 2.10 Å.", "The remaining notes are on the crystal's structure and ground state.", "The crystal lies 8 meV per atom above another structure of this formula, one from the Materials Project in space group P2_1/c."], "on_the_method": {"known_error": "This sort of defect wasn't checked systematically, but donors' levels deeper than 0.1 eV were 0.4 eV from measured ones on average, and anion vacancies' 0.2 eV."}}, "run_times": {"this_property": ["Our DFT code, r²SCAN DFPT permittivity and Born charges with their ground state (12 atoms, 75 k-points, further k-points of its own for the field's response): 8 s on 16 vCPUs (AMD EPYC).", "Our DFT code, RPA@r²SCAN dielectric matrix at one q-point with its ground state (12 atoms, 9 k-points, 667 empty bands, 150 eV screening cutoff): 13 s on 16 vCPUs (Intel Xeon).", "Our DFT code, DD-RSH-CAM single point (12 atoms, 32 k-points): 37 s on 16 vCPUs (Intel Xeon).", "Our DFT code, DD-RSH-CAM's screened stand-in single point with band energies (12 atoms, 32 k-points, bands at 4 k-points): 33 s on 16 vCPUs (AMD EPYC).", "Our DFT code, r²SCAN single point (12 atoms, 75 k-points): 8 s on 4 vCPUs (Intel Xeon).", "Our DFT code, HSE06 single point with band energies (12 atoms, 32 k-points, bands at 4 k-points): 36 s on 16 vCPUs (Intel Xeon).", "Our DFT code, r²SCAN single point with band energies (12 atoms, 128 k-points, bands at 4 k-points): 7 s on 4 vCPUs (Intel Xeon).", "Our DFT code, r²SCAN DFPT Γ-point phonons, permittivity and Born charges with their ground state (12 atoms, 75 k-points, further k-points of its own for the field's response): 13 s on 16 vCPUs (AMD EPYC).", "pydefect, finite-size charge corrections, 14 runs: 2 to 3 s each on 4 vCPUs (AMD EPYC), summing to 33 s.", "Its runs, timed or not, include those on the perfect crystal, and the semilocal search for the defect's structures."]}}